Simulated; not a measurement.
{"material": "amorphous SiO₂/largely crystalline HfO₂ with an oxide layer of 50% Rb and 50% Sr, at 10.9×10¹⁴ cations/cm²", "family": "thinner and thicker dipole layers between amorphous silica and largely crystalline hafnia", "design": {"dopant": "Rb", "codopant": "Sr", "share": 50, "cations": 12}, "added_cations_1e14_per_cm2": {"Rb": 5.44, "Sr": 5.44}, "method": "Learned potentials made this structure. NEP89 quenched the two films, and PET-MAD relaxed them, and then, with every mass set to 25 u, melted the middle of the stack at 5000 K, held it at 3200 K for 4.5 ps, cooled it to 1400 K in 9 ps and then to 100 K, and relaxed it. r²SCAN at 500 eV (PAW, Γ point, dipole correction) then relaxed it for up to 12 steps, towards 0.12 eV/Å. Atoms tagged 0 stayed where the potentials put them, and those tagged 2 moved as one body. The undoped stacks' and crystalline oxides' values were calculated beforehand in the DFT code, with the same PAW files. A threshold shift is the vacuum step of a blank, which is the same stack with a layer of HfO₂, less this stack's. The blank's layer has as many cations as this one. What HSE06 adds to the blank is taken from a blank with eight. No cell was tested for whether bonds still join the silica to the hafnia.", "check_against_measurements": "At this dose the method failed its check. With La, Al and Y, mean shifts from the blank were 0.37 V off, where predicting no shift gives 0.29, though the three came out in the measured order. From the stack with no layer, which wasn't the check's zero, they were 0.20 V off. The measured values were interpolated or scaled from other doses, and the other elements and quantities are unchecked at this one. No measured shift was compared for Rb. Measured with Sr alone, in other stacks: the most negative of five caps of unknown dose (Kirsch et al., Applied Physics Letters, 2008), whose shifts were 0.25 to 0.6 V in size (Sivasubramani et al., VLSI Symposium 2007).", "limits": "There is no silicon channel, gate metal or fixed charge, and the layer was put at the interface by hand. The potentials have no explicit long-range electrostatics. PET-MAD's energies favour large dipoles more than r²SCAN's do, so it probably exaggerates differences between layers. The slab's free faces can set its gap. The melt's height is fixed by an assumed volume for each oxide, which the added thickness mostly repeats.", "note": "This is one small glass. Its step scatters from glass to glass by 0.6 to 1.2 V, depending on the layer, so only the mean of many is a prediction. A state's shares are as the DFT code divides it among the atoms, and another division would give other shares.", "zero_of_the_shifts": "The blank only adds HfO₂ to HfO₂, which should shift nothing, yet its vacuum step lies 0.41 ± 0.05 V from that of the stack with no layer, for an unknown cause. So the zero of these shifts is unsure by about that much, and those from the blank were mostly more negative than the measured ones.", "threshold_shift_of_all_cells_V": {"mean": -2.36, "standard_error": 0.113, "cells": 120, "mean_from_the_stack_with_no_layer": -1.944}, "r2SCAN": {"vacuum_step_hafnia_less_silica_eV": -0.462, "slab_gap_eV": 3.641, "highest_filled_state_shares": {"O": 0.94, "Si": 0.0, "Hf": 0.03, "Rb": 0.01, "Sr": 0.02}, "lowest_empty_state_shares": {"O": 0.39, "Si": 0.0, "Hf": 0.6, "Rb": 0.0, "Sr": 0.0}, "threshold_shift_V": -1.293, "largest_force_left_eV_per_angstrom": 0.052, "dopants": {"Rb": {"effective_coordination_number": 5.22, "oxygen_bond_angstrom": 2.881, "share_of_its_oxygens_on_Si": 0.84, "share_of_its_oxygens_on_Hf": 0.16}, "Sr": {"effective_coordination_number": 5.41, "oxygen_bond_angstrom": 2.546, "share_of_its_oxygens_on_Si": 0.4, "share_of_its_oxygens_on_Hf": 0.64}}, "Si_O_Si_bridges": 43, "oxygens_on_one_Si": 11, "O_O_bonds": 0}, "structure_from_the_learned_potentials": {"cell_angstrom": [10.5, 10.5, 31.0], "elements": "O Si O Si O O O O O O Si O Si O O O O Si O Si O O O Si O O Si O O O O Si Si Si O O Si O Si O O O O O O O Si Si Si O Si O Si Si O Si O O O O Si O Si Si O O O O O O Si O O Hf O O Hf Hf Hf Hf O Hf O O Hf O Hf Hf Hf Hf O Hf O O O Hf O O Hf Hf O O O O O O O O O O O Hf Hf O O O O O Hf O Hf Hf O Hf Hf O O O Hf O O O O O O O Hf O O O O O O O O Rb Sr O Rb Rb Sr O Rb O Sr O Rb O Sr Rb O Sr O Sr O", "tags": "011100111010010010100100011001100000111000110001110100000111101111111011211212222112122221111221122112222122121211212221211211122221121111121211111111111111111111111", "positions_angstrom": [[3.092, 1.121, 7.79], [4.575, 6.862, 17.713], [5.525, 5.629, 9.644], [3.645, 7.248, 11.574], [2.183, 6.984, 5.999], [3.866, 6.94, 8.04], [1.677, 2.336, 9.643], [10.389, 7.218, 10.658], [2.01, 6.029, 15.17], [9.058, 6.115, 8.708], [2.047, 9.892, 11.341], [5.565, 9.463, 7.632], [1.804, 0.98, 8.756], [0.596, 4.758, 9.744], [3.583, 2.873, 5.976], [0.832, 9.074, 6.638], [9.68, 2.618, 10.397], [8.568, 6.41, 7.198], [1.83, 10.211, 9.721], [7.041, 9.083, 8.193], [3.903, 4.361, 8.273], [5.214, 10.294, 20.158], [1.005, 6.893, 8.311], [4.42, 4.039, 6.759], [9.868, 6.897, 6.308], [7.363, 6.728, 11.185], [6.657, 8.158, 11.202], [9.535, 0.22, 5.629], [8.294, 2.97, 8.259], [2.635, 8.402, 11.196], [0.556, 9.453, 11.945], [8.001, 0.454, 6.162], [0.483, 0.132, 6.364], [3.167, 1.306, 6.185], [6.786, 10.088, 5.424], [8.024, 4.979, 6.575], [2.217, 7.302, 14.117], [7.699, 4.317, 10.483], [8.165, 8.768, 13.769], [7.524, 7.674, 7.44], [7.779, 2.079, 5.984], [0.487, 0.898, 7.811], [5.066, 7.924, 11.214], [8.697, 10.137, 14.339], [7.997, 10.326, 7.691], [5.934, 3.531, 6.966], [3.774, 6.914, 6.395], [8.128, 2.867, 9.904], [3.382, 5.569, 15.954], [4.29, 6.918, 15.878], [7.532, 3.424, 6.907], [3.195, 6.021, 10.557], [3.947, 5.738, 9.146], [5.308, 9.598, 6.035], [4.627, 8.132, 5.684], [0.841, 7.464, 6.787], [4.285, 0.281, 5.617], [7.224, 1.685, 10.381], [7.008, 8.975, 9.801], [2.405, 6.561, 19.858], [0.112, 7.878, 12.115], [4.343, 5.45, 5.931], [0.017, 6.206, 9.409], [6.52, 5.32, 10.916], [7.568, 7.759, 14.882], [5.763, 4.93, 12.257], [2.031, 8.75, 14.676], [1.046, 3.457, 12.039], [2.799, 0.525, 12.092], [1.712, 0.873, 5.553], [0.654, 3.315, 10.53], [7.042, 9.035, 12.504], [3.718, 3.102, 23.569], [6.51, 8.49, 20.143], [6.122, 6.332, 17.407], [8.919, 8.348, 25.524], [4.298, 9.863, 18.303], [10.216, 3.097, 25.152], [2.304, 8.349, 24.051], [4.968, 3.097, 25.153], [6.439, 10.097, 23.761], [3.779, 3.263, 21.27], [3.455, 8.18, 17.81], [8.968, 6.596, 23.566], [9.011, 10.267, 21.456], [8.919, 1.35, 25.523], [10.216, 6.596, 25.151], [10.217, 10.096, 25.152], [7.553, 1.347, 24.048], [1.103, 5.014, 20.111], [2.551, 8.331, 21.883], [1.286, 1.103, 20.319], [0.341, 4.414, 18.379], [8.968, 10.096, 23.566], [3.67, 8.35, 25.527], [9.961, 2.713, 17.625], [8.0, 8.378, 21.911], [3.669, 4.854, 25.528], [2.303, 4.85, 24.052], [3.856, 6.595, 21.325], [4.864, 2.768, 19.709], [0.86, 4.847, 25.574], [3.669, 1.35, 25.526], [8.919, 4.849, 25.524], [1.191, 6.599, 23.763], [2.101, 3.083, 20.038], [8.97, 3.098, 23.565], [6.112, 8.346, 25.572], [2.855, 1.255, 21.826], [6.441, 3.097, 23.763], [4.924, 4.927, 21.318], [4.967, 10.096, 25.153], [1.25, 8.288, 19.559], [0.482, 1.233, 18.545], [6.112, 1.347, 25.574], [3.598, 6.927, 13.176], [1.19, 3.098, 23.764], [1.19, 10.099, 23.764], [7.554, 4.847, 24.048], [0.31, 9.731, 20.727], [2.303, 1.349, 24.052], [8.861, 6.457, 21.412], [3.668, 0.714, 17.098], [7.553, 8.348, 24.049], [3.824, 9.855, 21.536], [2.458, 4.902, 21.872], [6.179, 9.189, 18.085], [3.718, 10.098, 23.568], [4.967, 6.596, 25.152], [6.44, 6.597, 23.761], [3.719, 6.6, 23.568], [7.674, 4.833, 21.894], [10.233, 1.599, 21.427], [0.861, 8.348, 25.576], [4.937, 7.067, 19.469], [8.004, 9.904, 19.824], [8.804, 3.116, 21.428], [8.373, 3.137, 19.539], [7.714, 1.356, 21.905], [0.861, 1.347, 25.576], [10.478, 6.914, 20.356], [6.112, 4.846, 25.574], [5.162, 8.249, 21.704], [0.328, 8.528, 17.923], [1.101, 6.924, 12.958], [10.271, 4.744, 14.04], [6.887, 1.364, 18.898], [10.14, 4.665, 21.405], [4.892, 0.708, 10.113], [0.33, 1.245, 13.556], [5.906, 6.124, 14.361], [0.708, 2.425, 16.151], [9.313, 10.442, 10.149], [2.657, 10.007, 19.725], [6.377, 4.825, 19.362], [7.724, 6.874, 19.801], [6.724, 1.39, 14.804], [3.482, 5.49, 17.626], [1.358, 10.161, 16.458], [3.601, 3.222, 12.732], [3.962, 4.204, 15.385], [2.88, 2.957, 17.472], [8.2, 2.225, 16.971], [8.137, 7.887, 17.274], [9.253, 7.863, 12.937]]}, "structure_after_r2SCAN": {"cell_angstrom": [10.5, 10.5, 31.0], "elements": "O Si O Si O O O O O O Si O Si O O O O Si O Si O O O Si O O Si O O O O Si Si Si O O Si O Si O O O O O O O Si Si Si O Si O Si Si O Si O O O O Si O Si Si O O O O O O Si O O Hf O O Hf Hf Hf Hf O Hf O O Hf O Hf Hf Hf Hf O Hf O O O Hf O O Hf Hf O O O O O O O O O O O Hf Hf O O O O O Hf O Hf Hf O Hf Hf O O O Hf O O O O O O O Hf O O O O O O O O Rb Sr O Rb Rb Sr O Rb O Sr O Rb O Sr Rb O Sr O Sr O", "tags": "011100111010010010100100011001100000111000110001110100000111101111111011211212222112122221111221122112222122121211212221211211122221121111121211111111111111111111111", "positions_angstrom": [[3.092, 1.121, 7.79], [4.205, 6.56, 17.487], [5.532, 5.625, 9.639], [3.712, 7.252, 11.595], [2.183, 6.984, 5.999], [3.866, 6.94, 8.04], [1.688, 2.35, 9.622], [10.337, 7.236, 10.608], [1.785, 5.7, 14.925], [9.058, 6.115, 8.708], [2.024, 9.886, 11.38], [5.565, 9.463, 7.632], [1.804, 0.98, 8.756], [0.581, 4.738, 9.702], [3.583, 2.873, 5.976], [0.832, 9.074, 6.638], [9.684, 2.542, 10.357], [8.568, 6.41, 7.198], [1.804, 10.225, 9.748], [7.041, 9.083, 8.193], [3.903, 4.361, 8.273], [4.75, 9.943, 19.834], [1.005, 6.893, 8.311], [4.42, 4.039, 6.759], [9.868, 6.897, 6.308], [7.432, 6.649, 11.138], [6.768, 8.093, 11.213], [9.535, 0.22, 5.629], [8.294, 2.97, 8.259], [2.81, 8.5, 11.216], [0.558, 9.344, 11.959], [8.001, 0.454, 6.162], [0.483, 0.132, 6.364], [3.167, 1.306, 6.185], [6.786, 10.088, 5.424], [8.024, 4.979, 6.575], [2.206, 7.056, 14.034], [7.675, 4.224, 10.473], [8.254, 8.46, 13.812], [7.524, 7.674, 7.44], [7.779, 2.079, 5.984], [0.487, 0.898, 7.811], [5.179, 7.9, 11.331], [8.849, 9.686, 14.629], [7.997, 10.326, 7.691], [5.934, 3.531, 6.966], [3.774, 6.914, 6.395], [8.125, 2.789, 9.884], [3.109, 5.206, 15.754], [3.95, 6.608, 15.658], [7.532, 3.424, 6.907], [3.21, 6.073, 10.541], [3.947, 5.738, 9.146], [5.308, 9.598, 6.035], [4.627, 8.132, 5.684], [0.841, 7.464, 6.787], [4.285, 0.281, 5.617], [7.249, 1.57, 10.326], [7.026, 8.935, 9.798], [1.966, 6.228, 19.536], [0.174, 7.75, 12.098], [4.343, 5.45, 5.931], [0.013, 6.195, 9.394], [6.532, 5.272, 10.901], [7.427, 7.44, 14.736], [5.778, 4.874, 12.234], [1.864, 8.471, 14.593], [0.968, 3.469, 12.009], [2.674, 0.57, 12.141], [1.712, 0.873, 5.553], [0.63, 3.301, 10.494], [7.333, 8.971, 12.461], [3.249, 2.779, 23.237], [6.037, 8.164, 19.875], [5.758, 6.027, 17.154], [8.449, 8.026, 25.191], [3.821, 9.548, 17.96], [9.746, 2.774, 24.82], [1.835, 8.027, 23.719], [4.498, 2.775, 24.821], [5.97, 9.775, 23.429], [3.294, 2.933, 20.969], [3.03, 7.814, 17.573], [8.498, 6.274, 23.234], [8.563, 9.945, 21.12], [8.449, 1.028, 25.191], [9.746, 6.274, 24.819], [9.747, 9.774, 24.82], [7.083, 1.025, 23.716], [0.646, 4.701, 19.785], [2.068, 8.022, 21.533], [0.821, 0.795, 19.948], [-0.18, 4.127, 18.082], [8.498, 9.774, 23.234], [3.2, 8.028, 25.195], [9.417, 2.432, 17.312], [7.521, 8.066, 21.583], [3.2, 4.532, 25.195], [1.834, 4.528, 23.72], [3.389, 6.265, 21.027], [4.446, 2.403, 19.496], [0.39, 4.525, 25.242], [3.2, 1.028, 25.194], [8.45, 4.527, 25.192], [0.721, 6.277, 23.43], [1.655, 2.772, 19.683], [8.5, 2.775, 23.233], [5.643, 8.024, 25.239], [2.358, 0.937, 21.502], [5.971, 2.774, 23.431], [4.441, 4.604, 21.026], [4.497, 9.774, 24.82], [0.834, 7.966, 19.248], [0.015, 0.963, 18.175], [5.642, 1.025, 25.242], [3.65, 6.819, 13.159], [0.721, 2.775, 23.432], [0.721, 9.777, 23.431], [7.084, 4.525, 23.716], [-0.14, 9.428, 20.38], [1.833, 1.026, 23.72], [8.421, 6.131, 21.091], [3.332, 0.449, 16.767], [7.083, 8.026, 23.716], [3.343, 9.544, 21.206], [1.976, 4.585, 21.556], [5.701, 8.87, 17.742], [3.249, 9.776, 23.236], [4.497, 6.274, 24.82], [5.97, 6.275, 23.429], [3.25, 6.278, 23.235], [7.215, 4.51, 21.556], [9.773, 1.284, 21.063], [0.392, 8.025, 25.243], [4.537, 6.727, 19.215], [7.565, 9.554, 19.481], [8.353, 2.794, 21.099], [7.926, 2.822, 19.205], [7.258, 1.029, 21.561], [0.392, 1.024, 25.244], [10.04, 6.61, 20.046], [5.642, 4.524, 25.242], [4.681, 7.944, 21.425], [-0.135, 8.215, 17.634], [1.257, 6.745, 12.697], [9.971, 4.754, 13.866], [6.387, 1.046, 18.646], [9.679, 4.344, 21.069], [4.887, 0.553, 10.208], [-0.239, 1.336, 13.245], [5.804, 5.719, 14.487], [0.15, 2.264, 15.808], [9.376, 10.331, 10.079], [2.194, 9.718, 19.381], [5.922, 4.491, 19.099], [7.286, 6.56, 19.505], [6.083, 0.402, 14.927], [3.169, 5.137, 17.41], [0.544, 9.855, 15.987], [3.522, 3.188, 12.526], [3.712, 3.852, 15.2], [2.349, 2.596, 17.103], [7.671, 1.866, 16.657], [7.868, 7.683, 17.196], [9.41, 7.579, 13.061]]}, "run_times": ["melt and quench of 2 cells with the learned potential PET-MAD, 64 runs (165 atoms): 2,137 to 5,387 s each on 4 vCPUs (AMD EPYC, Intel Xeon).", "r²SCAN relaxation, 121 runs (165 atoms): 129 to 1,321 s each on 16 vCPUs (AMD EPYC, Intel Xeon).", "HSE06 single point, 4 runs (165 atoms): 450 to 978 s each on 16 vCPUs (AMD EPYC, Intel Xeon)."]}